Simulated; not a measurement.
{"formula": "CsYP2Se7", "space_group": "C2", "property": "electric field gradients and quadrupole couplings", "method": {"name": "r²SCAN+rVV10", "program": "dft", "known_error": "In our tests on 74 crystals, 83 quadrupole couplings of various elements lay typically 10% from the measured ones, and within 25% four times in five, though small ones can be far off."}, "notes": ["The gradients are for atoms at rest. Vzz is the tensor's principal value of largest size. A coupling is the size of eQVzz/h, for the isotope's tabulated quadrupole moment Q (Stone, IAEA, INDC(NDS)-0833, 2021). A site's number counts its element's sites in the structure's order.", "The remaining notes are on the crystal's structure and ground state.", "The gap in r²SCAN+rVV10 is typically 20 to 30% too narrow, by our tests."], "caution": "Some of these results are doubtful; see the notes after them.", "values": {"sites": {"Cs": {"Vzz_1e21_V_per_m2": 4.59, "asymmetry": 0.8, "Vzz_axis": "along b", "isotope": "133Cs", "quadrupole_coupling_size_MHz": 0.381, "highest_NQR_line_MHz": 0.076}, "Y": {"Vzz_1e21_V_per_m2": 2.19, "asymmetry": 0.61}, "P": {"Vzz_1e21_V_per_m2": 2.63, "asymmetry": 0.1}, "Se1": {"Vzz_1e21_V_per_m2": -50.8, "asymmetry": 0.37}, "Se2": {"Vzz_1e21_V_per_m2": 47.9, "asymmetry": 0.06}, "Se3": {"Vzz_1e21_V_per_m2": 45.4, "asymmetry": 0.06}, "Se4": {"Vzz_1e21_V_per_m2": 46.8, "asymmetry": 0.12}}}, "structure": {"cell": {"a": 9.386, "b": 10.512, "c": 6.865, "beta": 99.85}, "sites": [["Cs", "2a", 0, 0, 0], ["Y", "2b", 0, 0.6137, 0.5], ["P", "4c", 0.1917, 0.2588, 0.5993], ["Se", "2b", 0, 0.1222, 0.5], ["Se", "4c", 0.1226, 0.4172, 0.7658], ["Se", "4c", 0.1645, 0.6412, 0.1895], ["Se", "4c", 0.2141, 0.7962, 0.6638]], "relaxed_in": "r²SCAN+rVV10", "starting_structure": "a calculated one from the Open Quantum Materials Database"}, "ground_state": {"method": "r²SCAN+rVV10", "program": "dft", "energy_above_hull_meV_per_atom": 37, "magnetic_order": "none"}, "notes_on_the_results": {"notes": ["Where the asymmetry is near 1, Vzz's sign and axis say little.", "The remaining notes are on the crystal's structure and ground state.", "The crystal's relaxation moved far from the starting structure."]}, "run_times": {"this_property": ["r²SCAN+rVV10 single point with electric field gradients (11 atoms, 120 k-points): 13 s on 16 vCPUs (Intel Xeon)."]}}